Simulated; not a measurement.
{"formula": "Cu3Sn", "space_group": "Cmcm", "property": "relaxed structure and ground state", "method": {"name": "HSEsol", "program": "dft", "in_general": "The crystal is relaxed with density functional theory in a plane-wave PAW code, using HSEsol, a hybrid of PBEsol with a quarter of exact exchange at short range, with spin. DFT starts from a learned potential's guess (PET-MAD or PET-OMat) where that lies near the starting structure, and from the starting structure too where the guess goes far. A few collinear magnetic orders are tried wherever a moment survives, and the relaxation keeps the starting symmetry unless such an order lowers it. All this is at 0 K, for perfectly ordered crystals, without zero-point energy, spin–orbit coupling, a Hubbard U or long-range dispersion forces. Here r²SCAN relaxes each crystal first and searches its magnetic orders. HSEsol then relaxes it again on a coarser k-mesh, and its energy is corrected to the usual mesh by the change that r²SCAN shows between the two. In HSE06, where we tested it, that leaves an error of about 2 meV per atom in an insulator, and up to 20 in a metal. Where both functionals give a crystal no moments and a gap of over 0.15 eV, and r²SCAN shows that the coarser mesh displaces its structure, that is corrected in the same way.", "caveats": ["HSEsol keeps HSE06's screening length, which HSE06's authors chose partly by its agreement with 13 solids' measured band gaps."]}, "notes": ["HSEsol began from r²SCAN's result, and ran on a coarser k-mesh. Its energy is corrected to the usual mesh by the change that r²SCAN shows between the two, which in a metal leaves it uncertain by 5 to 20 meV per atom."], "values": {"volume_Å3_per_atom": 13.82, "density_g_per_cm3": 9.29, "formation_energy_eV_per_atom": -0.065, "band_gap_eV": 0.0, "magnetic_order": "none"}, "structure": {"cell": {"a": 5.325, "b": 48.159, "c": 4.312}, "sites": [["Cu", "4c", 0, 0.0305, 0.25], ["Cu", "4c", 0, 0.1304, 0.25], ["Cu", "4c", 0, 0.2307, 0.25], ["Cu", "4c", 0, 0.3308, 0.25], ["Cu", "4c", 0, 0.4312, 0.25], ["Cu", "8g", 0.2389, 0.9842, 0.25], ["Cu", "8g", 0.2467, 0.5844, 0.25], ["Cu", "8g", 0.2477, 0.6844, 0.25], ["Cu", "8g", 0.248, 0.7844, 0.25], ["Cu", "8g", 0.2484, 0.8844, 0.25], ["Sn", "4c", 0, 0.5336, 0.25], ["Sn", "4c", 0, 0.6338, 0.25], ["Sn", "4c", 0, 0.7336, 0.25], ["Sn", "4c", 0, 0.8336, 0.25], ["Sn", "4c", 0, 0.9332, 0.25]], "relaxed_in": "HSEsol", "starting_structure": "a measured one from the Crystallography Open Database", "before_relaxation": {"space_group": "Cmcm", "cell": {"a": 5.52, "b": 47.79, "c": 4.333}, "sites": [["Cu", "4c", 0, 0.0309, 0.25], ["Cu", "4c", 0, 0.1304, 0.25], ["Cu", "4c", 0, 0.2308, 0.25], ["Cu", "4c", 0, 0.3308, 0.25], ["Cu", "4c", 0, 0.4314, 0.25], ["Cu", "8g", 0.2385, 0.984, 0.25], ["Cu", "8g", 0.2466, 0.5841, 0.25], ["Cu", "8g", 0.2474, 0.6843, 0.25], ["Cu", "8g", 0.248, 0.784, 0.25], ["Cu", "8g", 0.2489, 0.8838, 0.25], ["Sn", "4c", 0, 0.5338, 0.25], ["Sn", "4c", 0, 0.6338, 0.25], ["Sn", "4c", 0, 0.7339, 0.25], ["Sn", "4c", 0, 0.8337, 0.25], ["Sn", "4c", 0, 0.9332, 0.25]]}}, "measured": ["Measured at 293 K: a = 5.520 Å, b = 47.790 Å and c = 4.333 Å (Müller and Lidin, Acta Crystallographica B, 2014; COD 2310774). The relaxed volume is 3.3% smaller. In the measured cell, the relaxed fractional coordinates put every atom within 0.03 Å of its measured place."], "notes_on_the_results": {"notes": ["Relaxed Cu₃Sn: space group Cmcm, 40 atoms in the primitive cell, 13.82 Å³ per atom, 9.29 g/cm³", "Neighbours: Cu1 has 8 Cu (2 at 2.57, 4 at 2.60 and 2 at 2.92 Å) and 4 Sn (2 at 2.67 and 2 at 2.77 Å) [anticuboctahedron]. Cu2, Cu3, Cu4 and Cu5 have 8 Cu at 2.60 to 2.93 Å and 4 Sn at 2.66 to 2.77 Å [anticuboctahedron]. Cu6, Cu7, Cu8, Cu9 and Cu10 have 8 Cu at 2.54 to 2.93 Å and 4 Sn at 2.68 to 2.78 Å [anticuboctahedron]. Sn1, Sn2, Sn3, Sn4 and Sn5 have 12 Cu at 2.66 to 2.78 Å [anticuboctahedron]. The shortest Sn–Sn distance is 3.77 Å.", "Formation energy: −0.065 eV per atom, from fcc Cu (space group Fm-3m) and grey Sn (space group Fd-3m).", "Magnetism: no moments. No lower state with moments came from a search in r²SCAN.", "r²SCAN had relaxed the crystal to 14.03 Å³ per atom.", "Band gap (HSEsol): none, so it is a metal."]}, "run_times": {"this_calculation": ["The learned potential PET-MAD, first guess at the structure, which DFT may not use (40 atoms): 15 s on 4 vCPUs (Intel Xeon).", "r²SCAN single point, 6 runs (40 atoms): from 14 s (56 k-points, light settings) to 61 s (30 k-points, spin-polarised) on 16 vCPUs, summing to 3.6 min.", "r²SCAN single point (40 atoms, 12 k-points): 18 s on 4 vCPUs (AMD EPYC).", "r²SCAN relaxation, 2 runs (40 atoms, 4 steps): 34 s (70 k-points) and 60 s (196 k-points) on 16 vCPUs (AMD EPYC).", "HSEsol relaxation (40 atoms, 12 k-points, 6 steps): 17 min on 32 vCPUs (Intel Xeon).", "Together these used 11 vCPU-hours."]}}